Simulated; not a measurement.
{"formula": "Tl3Sc3PaSe8", "space_group": "R-3m", "property": "altermagnetism and spin splitting", "method": {"name": "r²SCAN+rVV10", "program": "dft", "known_error": "Its classing of a given order agreed with a second analysis for all 137 antiferromagnets in our tests, so it is as sure as the calculated order and structure."}, "notes": ["The values leave out spin–orbit coupling.", "The remaining notes are on the crystal's structure and ground state.", "Few compounds of Pa have been made, so a missing competing phase is likelier than usual.", "A partly filled 5f shell has several states in r²SCAN, and a calculation can end in one that is up to 0.1 eV per atom above the lowest, with another gap and another ranking of the magnetic orders.", "The moments on protactinium are the spins alone, without the orbital moment, which opposes the spin and is usually as large or larger. The real moments on protactinium, and their order, may be quite different, or they may vanish.", "r²SCAN puts the filled 5f levels of protactinium too high and the empty ones too low, so the real gap may be much wider than r²SCAN's.", "The ground state's band edges weren't searched for again with spin–orbit coupling, so its gap with that may be too wide. The ground state's two gaps alone don't show whether spin–orbit coupling has inverted the bands.", "With spin–orbit coupling a gap in r²SCAN+rVV10 is usually too narrow, unless the bands are inverted, so it needn't be nearer the real one than the gap without.", "r²SCAN+rVV10 can choose the wrong magnetic order, or give one to a crystal that really has none."], "values": {"is_altermagnet": false, "largest_spin_moment_within_a_sphere_μB": 0.93}, "structure": {"cell": {"a": 7.941, "c": 23.009}, "sites": [["Tl", "9d", 0.5, 0, 0.5], ["Sc", "9e", 0.5, 0, 0], ["Pa", "3a", 0, 0, 0], ["Se", "6c", 0, 0, 0.2686], ["Se", "18h", 0.1595, 0.8405, 0.5994]], "relaxed_in": "r²SCAN+rVV10", "starting_structure": "a calculated one from the Alexandria database"}, "ground_state": {"method": "r²SCAN+rVV10", "program": "dft", "energy_above_hull_meV_per_atom": 21, "magnetic_order": "antiferromagnetic"}, "notes_on_the_results": {"notes": ["In the calculated order, spins are opposed in 2/3 of the Pa–Pa pairs at 7.94 Å and in 2/3 at 8.94 Å. The real crystal's pattern can be another.", "It isn't an altermagnet, since a translation takes one spin's atoms to the other's, which makes the two spins' bands the same at every k-point. None of the orders that were searched is one.", "The remaining notes are on the crystal's structure and ground state.", "The spins lie 7.9 Å or more apart and hardly couple, so they would be paramagnetic at all but the lowest temperatures."]}}